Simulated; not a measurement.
{"formula": "Rb2Hg(SeO3)2", "space_group": "R-3m", "property": "effective masses", "method": {"name": "r²SCAN without spin–orbit coupling or phonons, as the bare bands' conductivity masses, averaged over each edge's carriers at 300 K", "program": "The DFT code and BoltzTraP2 26.3.1", "known_error": "We have no test on bands as narrow as its holes', whose masses depend strongly on the functional, and whose real carriers often hop as small polarons, while in our tests the electrons' masses of 12 semiconductors were 8% off HSE06's."}, "notes": ["A carrier's mass is the harmonic mean over directions.", "The distance to the next band is the least at one k-point, among the states within 0.1 eV of the edge.", "Spin–orbit coupling on its heavy atoms can change the masses markedly.", "Coordinates of k are in the reciprocal axes of the conventional cell.", "The remaining notes are on the crystal's structure and ground state.", "The gap in r²SCAN is typically 20 to 30% too narrow, by our tests."], "caution": "Some of these results are doubtful; see the notes after them.", "values": {"electron_mass_mₑ": 0.53, "electron_masses_by_direction_mₑ": {"in the ab plane": 0.4, "along c": 1.5}, "electron_density_of_states_mass_mₑ": 0.6, "effective_density_of_conduction_states_at_300_K_per_cm3": 1.2e+19, "conduction_bottom_at": "Γ", "distance_to_the_next_conduction_band_eV": 2.32, "hole_mass_mₑ": 8.7, "hole_masses_by_direction_mₑ": {"in the ab plane": 7.4, "along c": 13}, "hole_density_of_states_mass_mₑ": 16, "effective_density_of_valence_states_at_300_K_per_cm3": 1.6e+21, "valence_top_at": "zone-boundary point k = (0, 0.5, 1)", "distance_to_the_next_valence_band_eV": 0.0}, "structure": {"cell": {"a": 5.799, "c": 19.912}, "sites": [["Rb", "6c", 0, 0, 0.1975], ["Hg", "3a", 0, 0, 0], ["Se", "6c", 0, 0, 0.3764], ["O", "18h", 0.1532, 0.8468, 0.587]], "relaxed_in": "r²SCAN", "starting_structure": "a calculated one, made by putting other elements into a structure from the Materials Project or the Crystallography Open Database and relaxing it with the learned potential PET-OMat"}, "ground_state": {"method": "r²SCAN", "program": "dft", "energy_above_hull_meV_per_atom": 10, "magnetic_order": "none"}, "notes_on_the_results": {"notes": ["HSE06 puts the valence top near k = (0.25, 0.25, 0.75), so the holes' masses may differ from these."]}, "run_times": {"this_property": ["r²SCAN single point with band energies, 2 runs (11 atoms, 4×4×4 k-mesh): 11 s (bands at 32 k-points) and 12 s (bands at 39 k-points) on 4 vCPUs (Intel Xeon).", "r²SCAN single point with band energies, 4 runs (11 atoms, 4×4×4 k-mesh): from 5 s (bands at 320 k-points) to 12 s (bands at 214 k-points) on 16 vCPUs, summing to 32 s.", "BoltzTraP2, band interpolation and Boltzmann transport (11 atoms, 5 bands, 502 irreducible k-points): 15 s on 4 vCPUs (AMD EPYC).", "Together these used 11 vCPU-minutes."]}}